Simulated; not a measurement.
{"material": "amorphous SiO₂/largely crystalline HfO₂ with an oxide layer of 75% B and 25% Li", "family": "dipole layers between amorphous silica and largely crystalline hafnia", "design": {"dopant": "Li", "codopant": "B", "share": 75}, "added_cations_1e14_per_cm2": {"B": 5.44, "Li": 1.81}, "method": "Learned potentials made this structure. NEP89 quenched the two films, and PET-MAD relaxed them, and then, with every mass set to 25 u, melted the middle of the stack at 5000 K, held it at 3200 K for 4.5 ps, cooled it to 1400 K in 9 ps and then to 100 K, and relaxed it. r²SCAN at 500 eV (PAW, Γ point, dipole correction) then relaxed it for up to 12 steps, towards 0.12 eV/Å. Atoms tagged 0 stayed where the potentials put them, and those tagged 2 moved as one body. The undoped stacks' and crystalline oxides' values were calculated beforehand in the DFT code, with the same PAW files. A threshold shift is the vacuum step of a blank, which is the same stack with a layer of HfO₂, less this stack's.", "check_against_measurements": "This method missed its check: for six elements, differences between mean shifts were 0.32 V off, where 0.25 was allowed and predicting no change gives 0.44. That supports a large change's direction, and not its size. The other quantities are unchecked. No measured shift was compared for B. No measured shift was compared for Li.", "limits": "There is no silicon channel, gate metal or fixed charge, and the layer was put at the interface by hand. The potentials have no explicit long-range electrostatics. PET-MAD's energies favour large dipoles more than r²SCAN's do, so it probably exaggerates differences between layers. The slab's free faces can set its gap. The melt's height is fixed by an assumed volume for each oxide, which the added thickness mostly repeats.", "note": "This is one small glass. Its step scatters from glass to glass by 0.6 to 1.2 V, depending on the layer, so only the mean of many is a prediction. A state's shares are as the DFT code divides it among the atoms, and another division would give other shares.", "zero_of_the_shifts": "The blank only adds HfO₂ to HfO₂, which should shift nothing, yet its vacuum step lies 0.26 ± 0.05 V from that of the stack with no layer, for an unknown cause. So the zero of these shifts is unsure by about that much, and those from the blank were mostly more negative than the measured ones.", "threshold_shift_of_all_cells_V": {"mean": -0.619, "standard_error": 0.096, "cells": 128, "mean_from_the_stack_with_no_layer": -0.355}, "r2SCAN": {"vacuum_step_hafnia_less_silica_eV": 1.153, "slab_gap_eV": 2.14, "highest_filled_state_shares": {"Si": 0.0, "O": 0.95, "Hf": 0.05, "B": 0.0, "Li": 0.0}, "lowest_empty_state_shares": {"Si": 0.44, "O": 0.55, "Hf": 0.0, "B": 0.0, "Li": 0.0}, "threshold_shift_V": -2.626, "largest_force_left_eV_per_angstrom": 0.203, "dopants": {"B": {"effective_coordination_number": 2.94, "oxygen_bond_angstrom": 1.375, "share_of_its_oxygens_on_Si": 0.31, "share_of_its_oxygens_on_Hf": 0.62}, "Li": {"effective_coordination_number": 2.58, "oxygen_bond_angstrom": 1.979, "share_of_its_oxygens_on_Si": 0.6, "share_of_its_oxygens_on_Hf": 0.6}}, "Si_O_Si_bridges": 42, "oxygens_on_one_Si": 11, "O_O_bonds": 0}, "structure_from_the_learned_potentials": {"cell_angstrom": [10.5, 10.5, 28.0], "elements": "Si Si O O O O O Si O O Si O O O Si O O O Si O O Si Si O O O O Si O O O O Si O Si O Si O Si O O O O O Si O Si Si Si O O Si Si O O O O O O Si O O O O O Si O Si Si O Si O O O O Hf O Hf Hf Hf O O O O O O Hf Hf Hf O O O Hf Hf Hf O O O O O Hf O O O O Hf Hf O O Hf O Hf O O O Hf Hf O O O Hf Hf O O Hf O Hf Hf O Hf O Hf O O O O O O O O O O O O B B B O O Li Li O B O B O B O O O O O", "tags": "000111010100000011001001000110110001111011011111100000000101101100010110222122122112112112122112112122221111222212121212121111222122111111112222111111111111111111", "positions_angstrom": [[7.484, 8.54, 6.072], [7.099, 0.85, 6.06], [1.597, 6.34, 5.73], [5.412, 8.638, 11.679], [6.235, 2.886, 11.716], [8.237, 9.017, 11.219], [4.735, 9.194, 8.738], [1.814, 9.049, 11.526], [6.748, 2.186, 5.194], [9.544, 0.811, 10.969], [2.865, 2.581, 6.197], [6.34, 3.605, 7.304], [8.898, 7.745, 6.118], [1.711, 3.65, 5.76], [1.023, 4.974, 6.371], [5.766, 0.5, 6.96], [2.602, 5.055, 12.389], [9.452, 3.321, 11.209], [5.43, 6.338, 5.835], [4.28, 2.982, 5.557], [7.705, 2.298, 9.608], [6.027, 9.98, 8.21], [9.657, 0.68, 7.89], [9.911, 4.198, 13.647], [5.428, 6.012, 7.45], [2.886, 7.628, 7.686], [1.308, 4.886, 7.973], [3.041, 5.519, 10.938], [3.384, 4.364, 9.859], [9.919, 5.189, 6.179], [6.634, 10.276, 9.704], [9.489, 1.653, 13.489], [6.574, 5.019, 8.087], [10.076, 2.051, 8.685], [5.82, 3.424, 5.764], [1.112, 2.599, 12.292], [6.738, 8.966, 10.676], [1.36, 6.0, 14.682], [2.6, 5.136, 14.048], [6.456, 7.503, 5.406], [2.757, 1.918, 10.415], [1.679, 6.272, 10.233], [7.07, 8.876, 7.62], [2.367, 8.211, 12.754], [6.384, 3.048, 10.151], [6.479, 4.617, 9.644], [10.103, 2.953, 12.687], [2.352, 1.629, 11.978], [9.534, 9.755, 10.547], [3.097, 2.569, 7.796], [2.08, 8.963, 5.6], [1.762, 10.338, 6.431], [2.645, 7.499, 6.082], [8.332, 1.097, 7.08], [2.472, 10.2, 7.874], [7.482, 9.965, 5.26], [10.321, 6.966, 8.13], [2.594, 8.756, 10.084], [4.007, 6.961, 5.392], [1.064, 6.218, 8.804], [1.864, 0.105, 11.904], [2.395, 1.121, 5.676], [9.483, 9.903, 8.907], [5.1, 2.387, 9.424], [0.201, 0.15, 6.76], [9.241, 6.435, 7.009], [7.943, 5.784, 7.7], [9.225, 2.161, 10.117], [3.154, 8.936, 8.608], [0.24, 8.834, 11.069], [3.546, 2.806, 9.351], [5.884, 4.93, 5.108], [5.572, 4.338, 20.876], [5.575, 7.839, 20.869], [8.1, 0.845, 21.07], [7.741, 6.412, 17.419], [8.097, 7.843, 21.067], [4.316, 0.838, 22.453], [3.233, 0.966, 18.736], [9.566, 4.341, 22.465], [2.846, 7.835, 21.06], [4.06, 5.687, 14.468], [4.308, 9.814, 18.495], [0.325, 0.851, 20.872], [9.543, 3.045, 18.67], [6.809, 5.971, 19.199], [4.317, 4.336, 22.459], [3.358, 1.948, 15.193], [0.212, 4.429, 15.447], [5.606, 2.59, 22.833], [9.013, 0.024, 15.084], [0.321, 4.339, 20.882], [9.566, 7.842, 22.454], [6.348, 0.244, 15.108], [10.402, 4.866, 18.617], [3.166, 2.584, 22.888], [1.643, 9.795, 19.19], [3.892, 6.646, 18.523], [0.357, 9.593, 22.816], [4.433, 0.251, 15.209], [1.734, 9.589, 21.349], [0.324, 7.837, 20.871], [2.85, 0.842, 21.063], [3.167, 9.586, 22.874], [1.698, 5.856, 19.205], [0.327, 8.622, 18.265], [5.747, 4.826, 15.133], [10.188, 2.113, 15.727], [8.416, 6.096, 22.887], [9.569, 0.842, 22.456], [5.576, 0.849, 20.874], [1.73, 2.589, 21.362], [0.086, 9.102, 16.278], [5.605, 9.59, 22.821], [4.779, 3.143, 15.631], [6.982, 6.091, 21.358], [5.671, 4.012, 18.785], [8.097, 4.342, 21.079], [2.168, 3.689, 14.701], [3.167, 6.091, 22.884], [0.384, 1.874, 17.821], [6.984, 9.593, 21.357], [6.999, 0.803, 16.866], [4.268, 6.565, 10.975], [7.778, 0.778, 18.633], [6.966, 2.614, 19.235], [4.314, 7.836, 22.448], [1.729, 6.086, 21.361], [8.418, 9.592, 22.885], [5.272, 8.182, 18.794], [0.356, 6.093, 22.833], [6.982, 2.592, 21.364], [4.314, 2.641, 18.597], [6.437, 7.896, 17.279], [9.524, 6.922, 18.467], [1.841, 7.521, 17.59], [6.984, 9.6, 19.28], [1.689, 2.258, 19.277], [9.662, 0.206, 18.208], [3.417, 1.796, 13.147], [8.418, 2.591, 22.892], [5.605, 6.09, 22.825], [0.358, 2.588, 22.836], [2.846, 4.338, 21.076], [9.39, 9.326, 15.696], [5.275, 7.448, 10.901], [2.528, 6.677, 18.416], [1.023, 3.932, 17.258], [7.024, 6.534, 15.194], [1.45, 7.84, 14.429], [4.244, 8.626, 13.33], [6.601, 1.516, 13.629], [7.253, 7.884, 15.095], [6.439, 4.75, 17.044], [6.531, 2.741, 13.059], [6.732, 3.894, 13.751], [9.599, 1.293, 14.799], [6.478, 8.811, 14.494], [9.333, 5.16, 16.703], [8.508, 8.242, 15.675], [2.314, 1.293, 16.905], [6.366, 7.456, 10.054]]}, "structure_after_r2SCAN": {"cell_angstrom": [10.5, 10.5, 28.0], "elements": "Si Si O O O O O Si O O Si O O O Si O O O Si O O Si Si O O O O Si O O O O Si O Si O Si O Si O O O O O Si O Si Si Si O O Si Si O O O O O O Si O O O O O Si O Si Si O Si O O O O Hf O Hf Hf Hf O O O O O O Hf Hf Hf O O O Hf Hf Hf O O O O O Hf O O O O Hf Hf O O Hf O Hf O O O Hf Hf O O O Hf Hf O O Hf O Hf Hf O Hf O Hf O O O O O O O O O O O O B B B O O Li Li O B O B O B O O O O O", "tags": "000111010100000011001001000110110001111011011111100000000101101100010110222122122112112112122112112122221111222212121212121111222122111111112222111111111111111111", "positions_angstrom": [[7.484, 8.54, 6.072], [7.099, 0.85, 6.06], [1.597, 6.34, 5.73], [5.454, 8.644, 11.574], [6.104, 3.119, 11.736], [8.295, 9.099, 11.236], [4.735, 9.194, 8.738], [1.847, 9.186, 11.552], [6.748, 2.186, 5.194], [9.574, 0.881, 10.998], [2.865, 2.581, 6.197], [6.34, 3.605, 7.304], [8.898, 7.745, 6.118], [1.711, 3.65, 5.76], [1.023, 4.974, 6.371], [5.766, 0.5, 6.96], [2.918, 5.346, 12.317], [9.673, 3.488, 11.053], [5.43, 6.338, 5.835], [4.28, 2.982, 5.557], [7.751, 2.378, 9.737], [6.027, 9.98, 8.21], [9.657, 0.68, 7.89], [10.468, 4.663, 13.329], [5.428, 6.012, 7.45], [2.886, 7.628, 7.686], [1.308, 4.886, 7.973], [3.176, 5.591, 10.802], [3.411, 4.322, 9.832], [9.919, 5.189, 6.179], [6.66, 10.314, 9.674], [10.004, 2.089, 13.358], [6.574, 5.019, 8.087], [10.076, 2.051, 8.685], [5.82, 3.424, 5.764], [1.476, 2.938, 11.916], [6.822, 9.017, 10.668], [1.873, 6.337, 14.668], [3.075, 5.501, 13.95], [6.456, 7.503, 5.406], [2.985, 1.729, 10.296], [1.746, 6.284, 10.193], [7.07, 8.876, 7.62], [2.573, 8.497, 12.762], [6.404, 3.131, 10.184], [6.505, 4.683, 9.64], [10.518, 3.346, 12.466], [2.467, 1.674, 11.844], [9.6, 9.822, 10.591], [3.097, 2.569, 7.796], [2.08, 8.963, 5.6], [1.762, 10.338, 6.431], [2.645, 7.499, 6.082], [8.332, 1.097, 7.08], [2.472, 10.2, 7.874], [7.482, 9.965, 5.26], [10.321, 6.966, 8.13], [2.579, 8.836, 10.08], [4.007, 6.961, 5.392], [1.04, 6.2, 8.82], [1.701, 0.27, 11.825], [2.395, 1.121, 5.676], [9.525, 9.93, 8.936], [5.207, 2.441, 9.346], [0.201, 0.15, 6.76], [9.241, 6.435, 7.009], [7.943, 5.784, 7.7], [9.297, 2.225, 10.143], [3.154, 8.936, 8.608], [0.281, 8.868, 11.112], [3.638, 2.784, 9.315], [5.884, 4.93, 5.108], [6.095, 5.169, 20.408], [6.097, 8.669, 20.401], [8.623, 1.676, 20.602], [8.296, 7.082, 16.908], [8.62, 8.674, 20.599], [4.838, 1.669, 21.985], [3.935, 1.7, 18.433], [10.088, 5.171, 21.997], [3.368, 8.666, 20.592], [4.559, 6.094, 14.188], [4.844, 10.472, 18.126], [0.848, 1.682, 20.404], [10.066, 3.395, 18.34], [7.303, 6.841, 18.699], [4.84, 5.167, 21.99], [3.908, 2.288, 14.933], [0.667, 4.749, 15.221], [6.128, 3.421, 22.365], [9.517, 0.434, 14.874], [0.844, 5.169, 20.414], [10.089, 8.672, 21.986], [6.974, 0.61, 14.896], [10.886, 5.386, 18.263], [3.689, 3.415, 22.42], [2.12, 10.673, 18.719], [4.475, 7.313, 18.102], [0.88, 10.424, 22.348], [5.062, 0.636, 15.031], [2.257, 10.42, 20.881], [0.846, 8.668, 20.403], [3.372, 1.672, 20.594], [3.69, 10.417, 22.406], [2.171, 6.692, 18.736], [0.862, 9.217, 17.983], [6.32, 5.256, 14.689], [10.744, 2.494, 15.58], [8.939, 6.927, 22.418], [10.092, 1.673, 21.988], [6.099, 1.679, 20.406], [2.253, 3.419, 20.894], [0.654, 9.524, 15.931], [6.128, 10.42, 22.352], [5.37, 3.559, 15.041], [7.505, 6.922, 20.89], [6.13, 4.83, 18.342], [8.62, 5.172, 20.611], [2.684, 4.012, 14.514], [3.69, 6.922, 22.416], [1.023, 2.192, 17.701], [7.507, 10.424, 20.889], [7.624, 1.568, 16.484], [4.361, 6.644, 10.552], [8.409, 1.622, 18.234], [7.47, 3.469, 18.79], [4.837, 8.666, 21.98], [2.252, 6.916, 20.893], [8.941, 10.423, 22.417], [5.921, 8.895, 18.309], [0.879, 6.924, 22.364], [7.504, 3.423, 20.896], [4.896, 3.386, 18.045], [7.079, 8.694, 16.732], [10.064, 7.513, 17.993], [2.508, 8.326, 17.121], [7.494, 10.441, 18.831], [2.36, 3.05, 18.887], [10.167, 0.6, 17.884], [3.529, 1.721, 13.018], [8.941, 3.422, 22.424], [6.128, 6.921, 22.357], [0.88, 3.419, 22.367], [3.369, 5.168, 20.608], [9.97, 9.712, 15.335], [5.37, 7.498, 10.723], [3.111, 7.424, 17.963], [1.534, 4.477, 17.012], [7.57, 7.011, 14.668], [1.963, 8.227, 15.097], [4.341, 9.003, 13.187], [7.193, 1.861, 13.408], [7.905, 8.326, 14.524], [6.92, 5.437, 16.593], [6.923, 3.074, 12.89], [7.383, 4.263, 13.353], [10.128, 1.701, 14.652], [7.214, 9.316, 13.953], [9.772, 5.573, 16.412], [9.171, 8.578, 15.172], [2.91, 1.832, 16.636], [6.53, 7.525, 9.977]]}, "run_times": ["melt and quench of 2 cells with the learned potential PET-MAD, 64 runs (162 atoms): 2,270 to 5,914 s each on 4 vCPUs (AMD EPYC, Intel Xeon).", "r²SCAN relaxation, 128 runs (162 atoms): 100 to 643 s each on 16 vCPUs (AMD EPYC, Intel Xeon).", "HSE06 single point, 4 runs (162 atoms): 391 to 588 s each on 16 vCPUs (AMD EPYC)."]}